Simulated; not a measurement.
{"subject": "Segregation of N as an interstitial to the Σ3 (112)[1-10] symmetric tilt boundary of IrAl (CsCl type)", "series": ["Guests as interstitials at the Σ3 (112)[1-10] symmetric tilt boundary of IrAl (CsCl type), in which the guest changes", "N as an interstitial at the grain boundaries of IrAl (CsCl type), in which the boundary changes"], "method": "Plane-wave PAW r²SCAN, at a cutoff of 570 eV, with no spin–orbit coupling, zero-point energy or entropy. The periodic cell has 160 sites and one guest for every 0.88 nm² of the boundary, 9.9 Å from its images. Its size is fixed, and its second boundary, whose atoms are held, is 12.4 Å away. The learned potential PET-MAD proposed forms at the boundary from 63 starts. r²SCAN relaxed 10 of those forms, mostly the likeliest to be lowest. The perfect crystal, in a cell of 128 sites, was searched likewise. Throughout, the perfect crystal included, the guest is an added atom. It may prefer another sort of site, which isn't compared here. A guest beside a vacancy wasn't tried, and a large one may lie lower there. Relaxations ran to 0.015 eV/Å, looser than the program's default, on 4 k-points with a Gaussian smearing of 0.25 eV. Each energy is a single point on 27 k-points, at a smearing of 0.15 eV, with a search for lower electronic states, extrapolated to no smearing. In those the program solves a few k-points and interpolates to the rest, which isn't its default, and the search's trials take a coarser mesh. The other cells' meshes are about as dense. The other methods are such single points on r²SCAN's lowest structures, scaled to their own volume of IrAl: PBEsol (480 eV, lengths × 0.9984) and RPBE (480 eV, lengths × 1.0128). Neighbours are an element's atoms up to 1.25 times as far as its nearest. A segregation energy is a form's energy less that of the guest's lowest form in the perfect crystal, so a negative one means that the boundary binds it. The perfect crystal's lowest form was also relaxed in r²SCAN in a cell of 432 sites. That changes its lowest energy by -0.23 eV in r²SCAN, and the segregation energies count from there. PBEsol and RPBE take r²SCAN's change. Whether the guest would dissolve or precipitate isn't tested.", "known_errors": "In our tests on 6 cases in conducting compounds, twice the area moved the lowest segregation energy by 0.03 eV on average (3% of the mean size, and at most 0.05 eV), and the change in the work of separation by 0.02 eV on average (2% of the mean size, and at most 0.03 eV). Harder searches on other potentials found a form over 0.05 eV lower, in the bulk or at the boundary, in 1 of 20 random cases, and on the faces in 1 of 20. The wider cells were of NiAl, RuAl and TiN, the searches were in those, ZrN and TaN, and neither had a silicide or an antisite. An added guest in a conducting compound has many forms. Perfect IrAl is barely stable against vacancies, and in r²SCAN slightly unstable. ", "lab_check": "Too few measurements could be compared to pass or fail our segregation energies in conducting compounds. Against the only one, a loosely measured free energy in NiAl, r²SCAN bound the guest too strongly, by 438% of the measured size.", "clean_boundary": {"method": "r²SCAN", "crystal": "CsCl type", "sigma": 3, "disorientation_deg": 60.0, "energy_J_m2": 0.603, "excess_volume_A": 0.17, "work_of_separation_J_m2": 4.16, "roomiest_hole_radius_A": 1.9, "roomiest_hole_radius_in_the_bulk_A": 1.67, "repeat_in_coincidence_cells": 1, "found_by": "A search of 1,282 trials on interatomic potentials, ranked by the learned PET-MAD, varied the grains' slide, the boundary's number of atoms and its repeat, at the crystal's composition. r²SCAN relaxed the lowest candidates, and this is the lowest of those that ended soundly, or the simplest that ties with it."}, "in_the_perfect_crystal": [{"form": "interstitial", "r²SCAN": {"nearest_site_of_the_clean_cell_A": 1.62, "guest_to_neighbours_A": {"Al": [1.83, 1.83], "Ir": [1.96, 1.96]}, "guest_Voronoi_volume_A3": 8.7, "largest_move_of_the_host_A": 0.35, "guest_Bader_charge_e": -1.81}}], "at_the_boundary": [{"form": "interstitial, on the plane", "such_places_per_nm2": 9.11, "r²SCAN": {"nearest_site_of_the_clean_cell_A": 1.8, "guest_to_neighbours_A": {"Al": [1.9, 1.93, 1.93], "Ir": [2.05, 2.05]}, "guest_Voronoi_volume_A3": 8.7, "largest_move_of_the_host_A": 0.21, "guest_Bader_charge_e": -1.99, "segregation_energy_eV": -1.93}}, {"form": "interstitial, 0.7 Å from the plane", "such_places_per_nm2": 18.22, "r²SCAN": {"nearest_site_of_the_clean_cell_A": 1.57, "guest_to_neighbours_A": {"Al": [1.81, 1.81], "Ir": [2.05, 2.12]}, "guest_Voronoi_volume_A3": 9.4, "largest_move_of_the_host_A": 0.38, "guest_Bader_charge_e": -1.85, "segregation_energy_eV": -1.03}}, {"form": "interstitial, on the plane", "such_places_per_nm2": 9.11, "r²SCAN": {"nearest_site_of_the_clean_cell_A": 1.64, "guest_to_neighbours_A": {"Al": [1.87, 1.87], "Ir": [2.08, 2.13, 2.14]}, "guest_Voronoi_volume_A3": 9.5, "largest_move_of_the_host_A": 0.44, "guest_Bader_charge_e": -1.73, "segregation_energy_eV": -0.88}}, {"form": "interstitial, on the plane", "such_places_per_nm2": 9.11, "r²SCAN": {"nearest_site_of_the_clean_cell_A": 1.54, "guest_to_neighbours_A": {"Al": [1.82], "Ir": [1.99, 1.99, 2.03]}, "guest_Voronoi_volume_A3": 9.9, "largest_move_of_the_host_A": 0.38, "guest_Bader_charge_e": -1.4, "segregation_energy_eV": -0.6}}, {"form": "interstitial, 1.2 Å from the plane", "such_places_per_nm2": 18.22, "r²SCAN": {"nearest_site_of_the_clean_cell_A": 1.66, "guest_to_neighbours_A": {"Al": [1.82, 1.83], "Ir": [2.0, 2.02]}, "guest_Voronoi_volume_A3": 9.5, "largest_move_of_the_host_A": 0.35, "guest_Bader_charge_e": -1.74, "segregation_energy_eV": -0.57}}, {"form": "interstitial, 1.3 Å from the plane", "such_places_per_nm2": 18.22, "r²SCAN": {"nearest_site_of_the_clean_cell_A": 1.47, "guest_to_neighbours_A": {"Al": [1.8, 1.85], "Ir": [2.03, 2.23, 2.28]}, "guest_Voronoi_volume_A3": 9.7, "largest_move_of_the_host_A": 0.45, "guest_Bader_charge_e": -1.72, "segregation_energy_eV": -0.36}}], "lowest_form": {"segregation_energy_eV": {"r²SCAN": -1.93, "PBEsol": -1.73, "RPBE": -1.59}, "agreement": "The methods agree on the sign. In r²SCAN, PBEsol and RPBE the boundary binds the guest. They span 0.34 eV, or 18% of the largest."}, "cohesion": {"method": "The cell is parted at a cut whose work is within 3% of the least that was found for the clean boundary, by 13 Å of vacuum, with a dipole correction, and relaxed. The change in the work of separation is the guest's energy on the faces less that in its lowest form at the boundary (Rice and Wang's measure), so a positive one strengthens it and a negative one embrittles it. This is ideal brittle parting, with no plasticity, and it matters only as far as the guest gathers there. r²SCAN relaxed 6 of the potential's forms on the faces.", "lab_check": "Too few measurements could be compared to pass or fail our changes to cohesion in conducting compounds. r²SCAN had the right sign for 0 of 2 guests that mechanical tests find to strengthen NiAl's boundaries, or for 2 of 2 with the guest left where the cut finds it. No other compound was checked.", "with_the_guest_in_its_lowest_form_on_or_just_under_either_face": {"form": "added, 1.2 Å beyond the outermost plane of a face that ends in Al and Ir", "r²SCAN": {"guest_to_neighbours_A": {"Ir": [1.78], "Al": [1.87]}, "largest_move_of_the_host_A": 0.24, "guest_Bader_charge_e": -1.16, "change_in_work_function_eV": 0.29, "segregation_energy_eV": -2.92}, "change_in_work_of_separation_eV_per_guest": {"r²SCAN": -0.99, "PBEsol": -0.92, "RPBE": -1.14}, "at_this_coverage": {"r²SCAN": {"J_m2": -0.18, "percent_of_the_clean_work": -4.3}}, "agreement": "The methods agree on the sign. In r²SCAN, PBEsol and RPBE it lowers the work of separation of the boundary. They span 0.22 eV, or 19% of the largest."}, "with_the_guest_left_where_that_cut_finds_it": "the same form"}, "structure": {"about": "The lowest form at the boundary, relaxed in r²SCAN, in Å, from the guest outwards. The boundary is normal to z.", "cell": [[8.467, 5.185, 0.0], [-8.467, 5.185, 0.0], [0.0, 0.0, 24.784]], "atoms": "N 0.00 0.00 0.00; Al -1.87 0.32 0.00; Al 0.37 -1.36 -1.32; Al 0.37 -1.36 1.32; Ir 0.37 1.35 -1.50; Ir 0.37 1.35 1.50; Al 2.56 0.40 0.00; Ir -1.91 -2.32 0.00; Ir -1.75 -0.42 2.58; Ir -1.75 -0.42 -2.58; Ir 2.60 -2.22 0.00; Ir -1.75 2.98 0.00; Ir 2.47 -0.42 2.52; Ir 2.47 -0.42 -2.53; Al -1.76 2.19 2.52; Al -1.76 2.19 -2.52; Al 0.37 0.45 3.79; Al 0.37 0.45 -3.79; Ir 2.54 3.02 0.00; Al 0.38 3.87 -1.34; Al 0.38 3.87 1.34; Ir 0.37 -3.90 -1.37; Ir 0.37 -3.90 1.37; Al 2.49 2.19 -2.51; Al 2.49 2.19 2.51; Al -1.75 -3.00 -2.50; Al -1.75 -3.00 2.50; Ir -3.86 1.29 1.38; Ir -3.86 1.29 -1.38; Al -3.87 -1.31 -1.35; Al -3.87 -1.31 1.35; Ir 0.37 -2.14 3.78; Ir 0.37 -2.14 -3.78; Al 2.48 -3.00 2.49; Al 2.48 -3.00 -2.49; Ir 0.37 3.07 3.80; Ir 0.37 3.07 -3.80; Ir 4.59 1.29 -1.38; Ir 4.59 1.29 1.38; Al 4.61 -1.31 -1.34; Al 4.61 -1.31 1.34; Al -3.87 0.45 3.76; Al -3.87 0.45 -3.76; Al -1.75 -1.27 4.98; Al -1.75 -1.27 -4.98; Ir -1.75 1.33 5.00; Ir -1.75 1.33 -5.00; Al 2.48 -1.27 4.97; Al 2.48 -1.27 -4.97; Ir 2.48 1.32 4.99; Ir 2.48 1.32 -4.99; Ir -3.87 -2.15 3.79; Ir -3.87 -2.15 -3.79; Al 4.60 0.44 3.75; Al 4.60 0.44 -3.75; Al -5.99 0.40 0.00; Al 0.37 -4.73 3.75; Al 0.37 -4.73 -3.75; Ir 0.37 -0.41 6.21; Ir 0.37 -0.41 -6.21; Ir 4.60 -2.14 3.79; Ir 4.60 -2.14 -3.79; Ir -5.98 -0.41 2.53; Ir -5.98 -0.41 -2.53; Ir -1.75 -3.86 4.98; Ir -1.75 -3.86 -4.98; Al -1.75 3.92 4.98; Al -1.75 3.92 -4.98; Al 0.37 2.19 6.20; Al 0.37 2.19 -6.21; Al 6.72 0.36 0.00; Al 0.37 -3.00 6.20; Al 0.37 -3.00 -6.20; Ir 6.72 -0.42 -2.53; Ir 6.72 -0.42 2.53; Ir -3.87 -0.40 6.21; Ir -3.87 -0.40 -6.21; Al -3.87 2.19 6.20; Al -3.87 2.19 -6.21; Al -1.75 0.46 7.44; Al -1.75 0.46 -7.44; Ir 4.60 -0.41 6.20; Ir 4.60 -0.40 -6.20; Ir 0.37 4.79 6.21; Ir 0.37 4.79 -6.21; Al 2.48 0.46 7.43; Al 2.48 0.46 -7.43; Al -5.98 -1.27 4.98; Al -5.98 -1.27 -4.98; Ir -5.98 1.32 4.98; Ir -5.98 1.32 -4.98; Ir -1.75 -2.13 7.42; Ir -1.75 -2.13 -7.42; Al 4.60 2.19 6.20; Al 4.60 2.19 -6.21; Ir 2.48 -2.13 7.42; Ir 2.48 -2.13 -7.42; Ir -1.75 3.06 7.43; Ir -1.75 3.06 -7.43; Ir 2.48 3.06 7.42; Ir 2.48 3.06 -7.42; Ir 0.37 1.33 8.62; Ir 0.37 1.33 -8.62; Al 0.37 -1.26 8.65; Al 0.37 -1.26 -8.65; Ir 0.37 -3.85 8.62; Ir 0.36 -3.85 -8.62; Al 0.36 3.93 8.65; Al 0.36 3.93 -8.65; Ir -3.87 1.33 8.62; Ir -3.87 1.33 -8.62; Al -5.99 0.46 7.43; Al -5.99 0.46 -7.43; Al -3.87 -1.26 8.65; Al -3.87 -1.26 -8.65; Ir 4.60 1.33 8.62; Ir 4.60 1.33 -8.62; Al 4.60 -1.26 8.65; Al 4.60 -1.26 -8.65; Al 6.72 0.46 7.43; Al 6.72 0.46 -7.43; Ir -1.75 -0.39 9.87; Ir -1.75 -0.39 -9.87; Ir 2.48 -0.39 9.87; Ir 2.48 -0.39 -9.87; Al -1.75 2.20 9.90; Al -1.75 2.20 -9.90; Al 2.48 2.20 9.90; Al 2.48 2.20 -9.90; Al -1.75 -2.99 9.90; Al -1.75 -2.99 -9.90; Al 2.48 -2.99 9.90; Al 2.48 -2.99 -9.90; Al 0.36 0.50 11.06; Al 0.36 0.50 -11.06; Ir 0.37 -2.11 11.02; Ir 0.37 -2.11 -11.03; Ir 0.36 3.08 11.02; Ir 0.36 3.08 -11.03; Ir -5.99 -0.39 9.87; Ir -5.99 -0.39 -9.87; Al -3.87 0.50 11.06; Al -3.87 0.50 -11.06; Ir -3.87 -2.11 11.02; Ir -3.87 -2.11 -11.03; Ir 6.72 -0.39 9.87; Ir 6.71 -0.39 -9.87; Al 4.60 0.50 11.06; Al 4.60 0.50 -11.06; Al 0.37 -4.69 11.06; Al 0.37 -4.69 -11.06; Ir 4.60 -2.11 11.02; Ir 4.60 -2.11 -11.03; Al -1.75 -1.22 12.39; Ir -1.75 1.37 12.39; Al 2.48 -1.22 12.39; Ir 2.48 1.37 12.39; Ir -1.75 -3.81 12.39; Al -1.75 3.97 12.39; Al -5.99 -1.22 12.39; Ir -5.99 1.37 12.39"}, "run_times": ["relaxations with the learned potential PET-MAD, which propose the guest's sites, 3 runs (128 to 160 atoms): 103 to 279 s each on 16 vCPUs (AMD EPYC).", "r²SCAN relaxation, 18 runs (128 to 161 atoms): 126 to 533 s each on 8 vCPUs (AMD EPYC, Intel Xeon).", "r²SCAN single point, with a search for lower electronic states, in the DFT code, 8 runs (128 to 161 atoms): 34 to 82 s each on one H200.", "r²SCAN single point, with a search for lower electronic states, in the DFT code, 2 runs (128 to 129 atoms): 288 to 322 s each on 16 vCPUs (AMD EPYC).", "PBEsol stresses of the perfect crystal, for its lattice, in the DFT code (2 atoms): 8 s on 16 vCPUs (AMD EPYC).", "PBEsol single point, with a search for lower electronic states, in the DFT code, 4 runs (129 to 161 atoms): 26 to 38 s each on one H200.", "PBEsol single point, with a search for lower electronic states, in the DFT code (128 atoms): 142 s on 16 vCPUs (AMD EPYC).", "RPBE stresses of the perfect crystal, for its lattice, in the DFT code (2 atoms): 8 s on 16 vCPUs (AMD EPYC).", "RPBE single point, with a search for lower electronic states, in the DFT code, 5 runs (129 to 161 atoms): 21 to 38 s each on one H200.", "RPBE single point, with a search for lower electronic states, in the DFT code (128 atoms): 145 s on 16 vCPUs (Intel Xeon).", "r²SCAN single point, with a search for lower electronic states, in the DFT code, 6 runs (129 to 433 atoms): 49 to 104 s each on one H100.", "PBEsol single point, with a search for lower electronic states, in the DFT code (161 atoms): 22 s on one H100.", "r²SCAN relaxation, 9 runs (160 to 161 atoms): 13 to 24 s each on one H200.", "r²SCAN relaxation (433 atoms): 57 s on one H100."]}